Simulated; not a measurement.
{"formula": "C12H19NNiSi", "space_group": "P-1", "property": "Bader charges", "method": {"name": "r²SCAN+rVV10, with Bader's analysis of the density", "program": "our DFT code", "known_error": "In our tests on over 100 crystals, our DFT code's and VASP's mean charges of an element differed by 0.01 e in the median, and by about 0.3 e at most, in perchlorates, where our DFT code's match a calculation with all the electrons."}, "notes": ["Sites are numbered by element in the order of the structure's list, and are given only where an element's atoms differ by 0.05 e or more.", "A Bader charge is not an oxidation state: in a salt it's usually smaller, and in an alloy it also counts how the atoms share the space.", "Our own script averages the atoms' charges, and gives any maximum of the density on a bond between two like atoms of a non-metal or metalloid to those atoms.", "The remaining notes are on the crystal's structure and ground state.", "In a crystal of molecules, the gap in r²SCAN+rVV10 was typically 35 to 45% narrower than by G₀W₀ in our tests."], "structure": {"cell": {"a": 6.622, "b": 8.465, "c": 11.24, "alpha": 99.29, "beta": 91.02, "gamma": 93.64}, "sites": [["N", "2i", 0.2469, 0.2256, 0.2478], ["H", "2i", 0.0031, 0.0752, 0.8853], ["H", "2i", 0.0444, 0.5251, 0.405], ["H", "2i", 0.0521, 0.1762, 0.4439], ["H", "2i", 0.0724, 0.9904, 0.3471], ["H", "2i", 0.124, 0.7208, 0.3803], ["H", "2i", 0.2127, 0.0332, 0.4857], ["H", "2i", 0.2379, 0.2218, 0.7093], ["H", "2i", 0.2704, 0.5575, 0.3284], ["H", "2i", 0.2921, 0.9997, 0.9698], ["H", "2i", 0.3307, 0.5015, 0.0137], ["H", "2i", 0.3458, 0.386, 0.4702], ["H", "2i", 0.3779, 0.4085, 0.7246], ["H", "2i", 0.3531, 0.3081, 0.8499], ["H", "2i", 0.3996, 0.9357, 0.2346], ["H", "2i", 0.3972, 0.9138, 0.7465], ["H", "2i", 0.4626, 0.018, 0.6265], ["H", "2i", 0.432, 0.6494, 0.6138], ["H", "2i", 0.4857, 0.7538, 0.4924], ["H", "2i", 0.5027, 0.7389, 0.906], ["Ni", "2i", 0.0708, 0.6881, 0.9066], ["Si", "2i", 0.0314, 0.4362, 0.8075], ["C", "2i", 0.1066, 0.8436, 0.0759], ["C", "2i", 0.113, 0.261, 0.1881], ["C", "2i", 0.1187, 0.6819, 0.0935], ["C", "2i", 0.116, 0.5937, 0.3407], ["C", "2i", 0.1555, 0.0851, 0.41], ["C", "2i", 0.2638, 0.8842, -0.0022], ["C", "2i", 0.2812, 0.6216, 0.0196], ["C", "2i", 0.2732, 0.3351, 0.7705], ["C", "2i", 0.3317, 0.1594, 0.3471], ["C", "2i", 0.3748, 0.7478, 0.9644], ["C", "2i", 0.4466, 0.2948, 0.4331], ["C", "2i", 0.4767, 0.0327, 0.2981]], "relaxed_in": "r²SCAN+rVV10", "starting_structure": "a measured one from the Crystallography Open Database"}, "values": {"mean_charges_e": {"N": -1.51, "H": 0.03, "Ni": 0.21, "Si": 2.46, "C": -0.14}, "charges_of_unlike_sites_e": {"H1": 0.07, "H2": 0.0, "H3": 0.02, "H4": 0.02, "H5": 0.0, "H6": 0.01, "H7": 0.0, "H8": 0.02, "H9": 0.07, "H10": 0.07, "H11": 0.02, "H12": 0.01, "H13": 0.03, "H14": 0.05, "H15": 0.03, "H16": 0.0, "H17": 0.02, "H18": 0.02, "H19": 0.09, "C1": -0.16, "C2": 0.78, "C3": -0.74, "C4": -0.74, "C5": -0.01, "C6": -0.15, "C7": -0.19, "C8": -0.76, "C9": 0.46, "C10": -0.16, "C11": -0.01, "C12": -0.02}, "mean_basin_volumes_Å3": {"N": 15.6, "H": 7.2, "Ni": 15.7, "Si": 7.1, "C": 10.9}}, "ground_state": {"method": "r²SCAN+rVV10", "program": "our DFT code", "energy_above_hull_meV_per_atom": 194, "magnetic_order": "none"}, "run_times": {"this_property": ["Our DFT code, r²SCAN+rVV10 single point with Bader charges (68 atoms, 72 k-points): 56 s on 16 vCPUs (AMD EPYC)."]}}